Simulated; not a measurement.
{"formula": "CsSmSiS4", "space_group": "P2_12_12_1", "property": "refractive index and optical absorption", "method": {"name": "r²SCAN+rVV10 by independent particles, moved to HSE06's gap, without excitons, local fields, phonons or spin–orbit coupling", "program": "our DFT code"}, "notes": ["The 4f electrons of Sm are held in the core, so every transition from or to them is missing, and the real crystal can absorb light below these onsets.", "The onsets share the error of HSE06's gap. In our tests on six semiconductors with 4f electrons in the core, HSE06's gap was narrower than the measured one, mostly an edge of absorption, by 0.35 eV on average and by up to 0.6.", "Coordinates of k are in the reciprocal axes of the conventional cell.", "The remaining notes are on the crystal's structure and ground state.", "Sm is calculated as trivalent, with its 4f electrons held in the core, so their moment and levels are left out. Its PAW file is pslibrary's, regenerated with an added f projector that was set by agreement with VASP.", "Sm's empty 4f level may really lie below the conduction band, and narrow the gap.", "The gap in r²SCAN+rVV10 is usually too narrow, unless a real 4f level lies inside it."], "structure": {"cell": {"a": 6.378, "b": 6.708, "c": 17.629}, "sites": [["Cs", "4a", -0.0032, 0.0098, 0.0325], ["Sm", "4a", 0.2069, 0.5164, 0.728], ["Si", "4a", 0.2109, 0.0182, 0.3353], ["S", "4a", 0.0517, 0.5147, 0.0933], ["S", "4a", 0.0698, 0.7489, 0.8564], ["S", "4a", 0.1061, 0.246, 0.8482], ["S", "4a", 0.1181, 0.0651, 0.221]], "relaxed_in": "r²SCAN+rVV10", "starting_structure": "a measured one from the Crystallography Open Database"}, "values": {"refractive_index_at_long_wavelengths": 2.14, "electronic_permittivity": 4.6, "refractive_index_at_589_nm": 2.22, "refractive_index_at_589_nm_by_polarisation": {"along a": 2.26, "along b": 2.22, "along c": 2.19}, "birefringence_at_long_wavelengths": 0.057, "birefringence_at_589_nm": 0.07, "abbe_number": 21, "onset_of_direct_absorption_at_1_per_μm_eV": 4.04, "onset_above_band_gap_eV": 0.22, "onset_of_direct_absorption_at_10_per_μm_eV": 4.43, "direct_absorption_at_589_nm_per_μm": 0, "efficiency_of_an_ideal_solar_cell_0.5_μm_thick_by_direct_absorption_percent": 0.1}, "ground_state": {"method": "r²SCAN+rVV10", "program": "our DFT code", "energy_above_hull_meV_per_atom": 0, "magnetic_order_without_4f_moments": "none"}, "notes_on_the_results": {"notes": ["Every transition is moved up by 0.66 eV, which makes the least direct gap 3.84 eV, as in HSE06. The band gap in HSE06 is 3.82 eV, and without phonons nothing is absorbed between the two.", "The transition across r²SCAN+rVV10's least direct gap, at the zone-boundary point k = (0.5, 0, 0.5), is weak: its Kane energy 2|p|²/m is 0.12 eV, as a mean over polarisations (0.00 along a, 0.36 along b and 0.00 along c). Several states lie at each end, and the Kane energy is summed over those at one end. The first transition at that point whose mean Kane energy is 1 eV or more lies 0.52 eV higher.", "Some polarisation reaches 1 per μm at 3.84 eV, and at 4.14 eV all of them do, a spread of 0.30 eV. By axis, it is first reached at 4.06 eV along a, 3.84 eV along b and 4.14 eV along c. In between, the strongest absorption falls back to 1.6 per μm, at 4.10 eV.", "Up to 11 eV, the mean ε₂, smoothed, has a peak of 7.7 at 7.7 eV."], "on_the_method": {"known_error": "We have no test with 4f electrons held in the core, and in our tests on 54 other crystals with direct gaps over 1.2 eV, it missed the refractive index measured below the gap by 3% on average."}}, "run_times": {"this_property": ["Our DFT code, HSE06 single point with band energies (28 atoms, 8 k-points, bands at 5 k-points): 3.0 min on 32 vCPUs (AMD EPYC).", "Our DFT code, r²SCAN+rVV10 single point with independent-particle optics, 2 runs (28 atoms, 36 k-points): 47 s (1 k-point for the optics, 78 empty bands) and 6.8 min (155 empty bands) on 16 vCPUs.", "Together these used 3.6 vCPU-hours."]}}